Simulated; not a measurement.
{"step": "CoCl2* + BH2* → CoCl* + BH2Cl*", "face": "Co(0001)", "about": "Part of a network of reactions for the thermal atomic layer deposition of Co on itself. The slab was cut from the crystal at rev-vdW-DF2's lattice (a = 2.478, c = 4.003 Å), and is 6.0 Å thick, with its lowest 50% of atoms held. It's a magnet in rev-vdW-DF2, with up to 1.7 μB on an atom, and the learned potentials that proposed its structures take no spin. In rev-vdW-DF2's tests of this slab with Cl, CO and an adatom, a finer k-mesh than the energies' moved an energy of adsorption by up to 0.02 eV (1.2%), a wider cell (where the site was the same) by 0.01 eV (0.7%), and more held layers by 0.02 eV (0.9%), where the percentages are of those energies' mean size. r²SCAN+rVV10 makes the clean slab a stronger magnet than rev-vdW-DF2 does (1.80 μB an atom against 1.67), and can stand apart on it: counted from CH₄ and H₂, it puts a C atom 0.67 eV higher, against at most 0.13 on the pure metals without spin.", "method": "Plane-wave PAW DFT in our DFT code. rev-vdW-DF2 made the structures and vibrations, from starts that learned potentials proposed, and r²SCAN+rVV10, optB88-vdW and RPBE are single points on those structures. optB88-vdW is close kin to rev-vdW-DF2, so their agreement shows little, and RPBE has no dispersion, so it binds large fragments too weakly. A star marks what is adsorbed. Each fragment is alone in its cell on a clean face, where a film that grows is crowded and rough. Energies are electronic, with no zero-point energy unless they say so. The slab is Co64, with its lowest 32 atoms held, in a cell of 0.85 nm² by 22.5 Å, with a dipole correction. Its k-mesh is 2×2 shifted for structures and 3×3 shifted for energies, which are extrapolated from a Gaussian smearing of 0.2 eV. Each energy had a search for lower electronic states. rev-vdW-DF2's also tested for a magnet, and the other methods have spin only where it found one. Wavenumbers are with the slab held still, so by the reduced mass the stretch of a bond to one of its atoms is too low, by up to about half where that atom is much the lighter. Reactants and products are each at their lowest found, and apart, from runs that aren't among those timed here. For a metal complex that any cycle doses, a whole silane, H2, O2, O3 and N2O, that is only among the forms in which it lands from the gas. Atoms count as bonded within 1.22 times the sum of their covalent radii plus 0.1 Å, and hollows of different stacking aren't told apart.", "search": "The learned potential PET-MAD began 18 scans and 40 guesses with the bonds half made, and refined the lowest, which it also tried at 24 other places. Another learned potential climbed from 32 copies of the lowest tops. DFT tried 2 of the lowest paths, and a lower one may exist. Moves between sites and conformers are taken to be faster than the step. One calculator jumped between all these structures, which is the likely cause of any warning on its trajectory's energy.", "known_errors": ["Against 15 barriers of small molecules on Ru, Rh, Ir and NiAl, derived from measurements (three are those of functionals that match molecular beams, one of them RPBE), the mean absolute error was 0.41 eV (46% of the mean size) in rev-vdW-DF2, 0.50 (55%) in r²SCAN+rVV10, 0.35 (39%) in optB88-vdW and 0.16 (18%) in RPBE. On average rev-vdW-DF2 put the 7 from the gas 0.56 eV (77%) too low, the 5 splittings on the surface 0.29 eV (31%) too low and the 3 recombinations 0.28 eV (22%) too high. In rev-vdW-DF2, 29 differences between them of over 0.2 eV (0.87 on average) were 58% off, and 86% had the right sign. So rev-vdW-DF2 missed our pass mark (0.2 eV and 25%, with differences under 50% off and 85% right in sign). RPBE met it. Trends between faces are barely tested. No measured case had a halogen, a precursor or a large ligand, or was on Mo or a silicide.", "In all 26 whole reactions that were checked against tabulated enthalpies (of metal halides, carbonyls and RuO₄), all four methods put the way from the gaseous precursor to the film too far uphill, by a mean 1.6 to 1.9 eV a molecule (47% to 57% of the mean size). Their spread doesn't show this error, and how it's shared among the steps is unknown.", "A random 162 steps were searched again on PET-MAD alone, about three times as hard and from another seed. In rev-vdW-DF2 its top was over 0.1 eV lower (about 14% of a typical barrier) in 24, and that much higher in 11. Only 10 of the lower ones were converged saddles that lead to the products, and those were at most 0.5 eV lower.", "As a test of the program alone, VASP made r²SCAN+rVV10 single points on the same structures for 1099 steps of smaller fragments without spin. Its barriers differed from our DFT code's by a mean 0.004 eV (0.6% of their mean size), and by at most 0.03."], "outcome": "The top is a saddle that was converged on DFT's forces, with a negative curvature along its mode. DFT relaxations from its two sides gave the structures before and after it. Those could stop at 0.05 eV/Å, so either may be a shelf and no true minimum. It's the highest point of a path of several stages, not all of which DFT followed.", "top_above_the_reactants_eV": {"rev-vdW-DF2": 0.52, "r²SCAN+rVV10": 0.34, "optB88-vdW": 0.54, "RPBE": 0.51, "range": "0.20 eV, 42% of their mean size (0.20 eV without RPBE)"}, "reaction_energy_eV": {"rev-vdW-DF2": 0.31, "r²SCAN+rVV10": 0.08, "optB88-vdW": 0.33, "RPBE": 0.03, "range": "0.30 eV, 160% of their mean size (0.25 eV without RPBE)", "signs": "too near zero to tell"}, "rates": {"about": "By transition-state theory, at kT/h over the highest in free energy of the top and the two sides, with no tunnelling, diffusion or count of equivalent paths. Where two fragments meet, a constant is per site, and is to be multiplied by both coverages. The adsorbate's atoms vibrate harmonically on a rigid slab, with imaginary modes and those under 50 cm⁻¹ raised to that, which understates the entropy of what is loosely bound.", "°C": [200, 300, 400], "forward": {"rev-vdW-DF2_zero_point_change_to_the_top_eV": 0.03, "rev-vdW-DF2_prefactor_over_the_top_at_300_°C_per_s": "1.7e+12", "log10_rate_constant_per_s": {"rev-vdW-DF2": [6.5, 7.4, 8.1], "r²SCAN+rVV10": [8.3, 9.0, 9.4], "optB88-vdW": [6.2, 7.3, 8.0], "RPBE": [6.5, 7.5, 8.2], "range": [2.1, 1.7, 1.4], "range_without_RPBE": [2.1, 1.7, 1.4]}}, "backward": {"rev-vdW-DF2_zero_point_change_to_the_top_eV": -0.02, "rev-vdW-DF2_prefactor_over_the_top_at_300_°C_per_s": "3.0e+12", "log10_rate_constant_per_s": {"rev-vdW-DF2": [10.4, 10.8, 11.1], "r²SCAN+rVV10": [9.9, 10.3, 10.7], "optB88-vdW": [10.5, 10.9, 11.1], "RPBE": [7.5, 8.4, 9.0], "range": [3.0, 2.5, 2.1], "range_without_RPBE": [0.6, 0.6, 0.4]}}}, "in_rev-vdW-DF2": {"apart": {"CoCl2*": "Co to 4 Co; Cl to 1 Co (×2)", "BH2*": "B to 3 Co; H to 1 Co", "CoCl*": "Co to 3 Co", "BH2Cl*": "B to 3 Co; H to 1 Co (×2); Cl to 1 Co"}, "along_the_path": {"before": {"eV_against_the_top_on_the_structures_mesh": -0.32, "parting_Co1–Cl2_Å": 2.29, "forming_Cl2–B4_Å": 1.95, "bonded": "Co to 3 Co; Cl to 1 Co; B to 3 Co; H to 1 Co (×2)"}, "top": {"eV_against_the_top_on_the_structures_mesh": 0.0, "parting_Co1–Cl2_Å": 3.0, "forming_Cl2–B4_Å": 1.87, "bonded": "Co to 3 Co; Cl to 1 Co (×2); B to 3 Co; H to 1 Co (×2)"}, "after": {"eV_against_the_top_on_the_structures_mesh": -0.07, "parting_Co1–Cl2_Å": 3.4, "forming_Cl2–B4_Å": 1.85, "bonded": "Co to 4 Co; Cl to 1 Co (×2); B to 3 Co; H to 1 Co (×2)"}}, "at_the_top": {"bonds_to_the_slab_Å": {"Co1–Co(s)": [2.18, 2.33, 2.35], "Cl2–Co(s)": [2.61], "Cl3–Co(s)": [2.48], "B4–Co(s)": [2.04, 2.05, 2.16], "H5–Co(s)": [1.71], "H6–Co(s)": [1.69]}, "own_bonds_Å": {"Co1–Cl3": 2.23, "Cl2–B4": 1.87, "B4–H5": 1.29, "B4–H6": 1.3}, "bader_charge_e": -0.63, "bader_charges_e": {"Co1": 0.35, "Cl2": -0.62, "Cl3": -0.53, "B4": 1.07, "H5": -0.46, "H6": -0.45}, "work_function_eV": {"clean": 5.21, "with_it": 5.1}, "d_band_centre_of_the_bonded_atoms_when_clean_eV": -1.39, "moment_of_the_cell_μB": {"clean": 106.89, "with_it": 107.91}, "largest_move_of_a_slab_atom_Å": 0.14, "wavenumbers_cm-1": "34i 57 69 75 98 112 157 215 280 357 378 601 611 820 1087 1244 1824 1915", "structure_Å": "Co1 0.00 0.00 1.68; Cl2 -2.54 1.24 2.71; Cl3 2.03 0.47 2.47; B4 -3.81 1.94 1.54; H5 -4.93 1.34 1.76; H6 -3.87 3.23 1.75; Co(s) -1.25 -1.04 0.01; Co(s) 1.26 -1.03 -0.01; Co(s) 0.00 1.26 -0.10; Co(s) -2.42 1.13 0.10; Co(s) 2.46 1.15 0.12; Co(s) -4.96 1.12 0.06; Co(s) -3.69 3.35 0.07"}}, "run_times": ["a search for a fragment's poses with the learned potential PET-MAD (67 atoms): 636 s on 16 vCPUs (Intel Xeon).", "a search for a step's saddles with the learned potential PET-MAD (70 atoms): 1,151 s on 16 vCPUs (AMD EPYC).", "rev-vdW-DF2 search for a saddle and its ends in our DFT code, with the learned potential PET-MAD choosing the steps, 2 runs (70 atoms): 1,848 to 3,032 s each on 16 vCPUs (AMD EPYC, Intel Xeon).", "rev-vdW-DF2 relaxation of a slab in our DFT code (64 atoms): 82 s on 16 vCPUs (Intel Xeon).", "rev-vdW-DF2 single point on a slab in our DFT code, with a search for lower electronic states, 3 runs (64 to 70 atoms): 138 to 294 s each on 16 vCPUs (Intel Xeon).", "r²SCAN+rVV10 single point on a slab in our DFT code, with a search for lower electronic states, 2 runs (64 to 70 atoms): 241 to 605 s each on 16 vCPUs (AMD EPYC, Intel Xeon).", "optB88-vdW single point on a slab in our DFT code, with a search for lower electronic states, 2 runs (64 to 70 atoms): 171 to 277 s each on 16 vCPUs (AMD EPYC, Intel Xeon).", "RPBE single point on a slab in our DFT code, with a search for lower electronic states, 2 runs (64 to 70 atoms): 124 to 424 s each on 16 vCPUs (AMD EPYC, Intel Xeon).", "searches for saddles and their ends with a learned potential, and not DFT (70 atoms): 21 s on one shared H100.", "rev-vdW-DF2 force constants of an adsorbate by finite differences in our DFT code (70 atoms): 1,965 s on 16 vCPUs (Intel Xeon)."]}